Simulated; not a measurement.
{"formula": "C7H6Cl3NO", "space_group": "P2_12_12_1", "property": "Bader charges", "method": {"name": "r²SCAN+rVV10, with Bader's analysis of the density", "program": "our DFT code", "known_error": "In our tests on over 100 crystals, our DFT code's and VASP's mean charges of an element differed by 0.01 e in the median, and by about 0.3 e at most, in perchlorates, where our DFT code's match a calculation with all the electrons."}, "notes": ["Sites are numbered by element in the order of the structure's list, and are given only where an element's atoms differ by 0.05 e or more.", "A Bader charge is not an oxidation state: in a salt it's usually smaller, and in an alloy it also counts how the atoms share the space.", "Our own script averages the atoms' charges, and gives any maximum of the density on a bond between two like atoms of a non-metal or metalloid to those atoms.", "The remaining notes are on the crystal's structure and ground state.", "In a crystal of molecules, the gap in r²SCAN+rVV10 was typically 35 to 45% narrower than by G₀W₀ in our tests."], "structure": {"cell": {"a": 6.385, "b": 11.205, "c": 12.32}, "sites": [["C", "4a", -0.0003, 0.1181, 0.0327], ["C", "4a", 0.0143, 0.1873, 0.9392], ["C", "4a", 0.0469, 0.7739, 0.8002], ["C", "4a", 0.0445, 0.4932, 0.1124], ["C", "4a", 0.1511, 0.6544, 0.6297], ["C", "4a", 0.1736, 0.5439, 0.48], ["C", "4a", 0.201, 0.6871, 0.7387], ["H", "4a", 0.0019, 0.5584, 0.0508], ["H", "4a", 0.0822, 0.929, 0.3775], ["H", "4a", 0.0707, 0.5384, 0.1894], ["H", "4a", 0.1034, 0.119, 0.1016], ["H", "4a", 0.1323, 0.2533, 0.9217], ["H", "4a", 0.2332, 0.4753, 0.427], ["O", "4a", 0.1471, 0.3493, 0.2892], ["N", "4a", 0.2345, 0.4337, 0.076], ["Cl", "4a", 0.0601, 0.9178, 0.7369], ["Cl", "4a", 0.1259, 0.7884, 0.9368], ["Cl", "4a", 0.2151, 0.2194, 0.7018]], "relaxed_in": "r²SCAN+rVV10", "starting_structure": "a measured one from the Crystallography Open Database"}, "values": {"mean_charges_e": {"C": 0.35, "H": 0.08, "O": -1.17, "N": -1.31, "Cl": -0.17}, "charges_of_unlike_sites_e": {"C1": -0.02, "C2": -0.04, "C3": 0.35, "C4": 0.34, "C5": 0.36, "C6": 0.43, "C7": 1.04, "H1": 0.06, "H2": 0.07, "H3": 0.07, "H4": 0.08, "H5": 0.1, "H6": 0.13}, "mean_basin_volumes_Å3": {"C": 9.5, "H": 6.4, "O": 17.0, "N": 11.2, "Cl": 28.2}}, "ground_state": {"method": "r²SCAN+rVV10", "program": "our DFT code", "energy_above_hull_meV_per_atom": 325, "magnetic_order": "none"}, "notes_on_the_results": {"notes": ["The remaining notes are on the crystal's structure and ground state.", "Its volume ends 6% smaller than in the measured structure from which it began. The calculation leaves out thermal and zero-point expansion."]}, "run_times": {"this_property": ["Our DFT code, r²SCAN+rVV10 single point with Bader charges (72 atoms, 54 k-points): 68 s on 16 vCPUs (Intel Xeon)."]}}